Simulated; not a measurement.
{"property": "migration barrier of a dopant or an impurity", "host": "Y2O3", "host_structure": "bixbyite", "guest": "Fe", "defect": "interstitial Fe", "charge": 0, "unpaired_electrons": 2, "choice_of_charge": "A rough first look in r²SCAN tried the charges +3, +2, +1 and 0. This one was taken as the lowest of those over part of the gap. It needn't be the stable one at a given Fermi level.", "definition": "The highest point of the lowest path that was found on which the guest can travel without end in at least one direction, counted from the defect's lowest form (a form is a relaxed local minimum), at a fixed charge and spin. As for diffusion in equilibrium, the path needn't pass through that form, though a guest that starts there has to get out of it first. The guest may take a host atom's site while that atom stays beside it (within 3.3 Å for the lowest form, unless the path has a lower one, and about 4.7 Å on the way, or 0.3 Å more in the larger cell). It leaves out the energy to form the defect, and any trapping at others.", "method": "Plane-wave PAW DFT in our DFT code, on the host's r²SCAN lattice, with the supercell fixed and all atoms free. Forms were relaxed from many starts and joined by climbing-image elastic bands, in r²SCAN at 420 eV, in 80 sites with one mean-value k-point. The search then went on from its low forms and hops in 320 sites with the Γ point. In all it took 131 relaxations and 66 bands in r²SCAN. r²SCAN's barrier is from single points on the deciding structures, at 520 eV with one mean-value k-point. HSE06's adds to each of those the change from r²SCAN to HSE06 in the 80-site cell, where both relaxed the forms and the bands. HSE06 had no search of its own. The number of unpaired electrons was held, and a path on which it changes could be lower. There is no zero-point, thermal, spin–orbit or added dispersion term.", "known_errors": "Against measured barriers of interstitials, r²SCAN missed 13 in covalent semiconductors, mostly silicon, by 0.11 eV on average (at worst 0.75 too low); 5 of H, Li and He in TiO₂, SnO₂ and In₂O₃ by 0.42 eV on average (at worst 1.15 too low); and 10 loosely measured ones, most in nitrides, by 0.43 eV on average (at worst 1.15 too low). HSE06 did about as well. None was of a halogen or in HfO₂, ZrO₂ or Al₂O₃, and a measured barrier can include trapping or be along a harder direction. The search can miss a lower form or path. A second one, with other random starts and twice the effort, moved 3 of 97 barriers by over 0.1 eV. VASP, on the same structures, came within 0.02 eV of 18 r²SCAN barriers of closed-shell defects in hosts with a gap, on average, and 0.11 at worst.", "migration_barrier_eV": {"r2SCAN": 0.9, "HSE06": 0.97}, "r2SCAN_barrier_is_for_travel": "in all three dimensions", "directions": {"about": "These are r²SCAN's as relaxed, and those by extent count from form A. Directions and planes are in the conventional cell, and stand for their equivalents, which together may span more dimensions than one path does. All but the lowest had a lighter search, and so are upper bounds.", "r2SCAN_barriers_by_extent_of_travel_eV": {"in all three dimensions": 0.9}}, "path": {"about": "Structures and energies here are r²SCAN's as relaxed, before the final single points, and energies count from form A. A letter stands for all of a form's copies by symmetry, and a hop may be taken either way. Up to five of the lowest forms are listed, with those on the path. Other atoms than those named may lie well off their sites.", "forms": {"A": {"r2SCAN_energy_eV": 0.0, "is": "Fe between the sites. Nearest to the guest are 6 O at 2.32 to 2.33 Å and at least 6 Y at 2.74 Å."}, "B": {"r2SCAN_energy_eV": 0.09, "is": "Fe between the sites. Nearest to the guest are 3 O at 1.94 to 2.11 Å."}, "C": {"r2SCAN_energy_eV": 0.09, "is": "Fe between the sites. Nearest to the guest are 2 O at 1.77 to 1.78 Å."}, "D": {"r2SCAN_energy_eV": 0.54, "is": "Fe between the sites. Nearest to the guest are 6 O at 2.17 to 2.31 Å."}, "E": {"r2SCAN_energy_eV": 0.82, "is": "Fe between the sites. Nearest to the guest are 3 O at 2.10 Å and 1 Y at 2.27 Å."}}, "hops": [{"hop": 1, "between": ["E", "B"], "largest_moves": "Fe by 1.7 Å", "r2SCAN_energies_along_it_eV": [0.82, 0.9, 0.6, 0.22, 0.09], "is_the_highest": true, "its_moments_or_occupations_change_on_the_way": true}, {"hop": 2, "between": ["B", "C"], "largest_moves": "Fe by 0.7 Å", "r2SCAN_energies_along_it_eV": [0.09, 0.12, 0.17, 0.13, 0.09]}], "a_sequence_of_hops_that_repeats": [1, 1, 2, 2], "at_the_highest_saddle": "Nearest to the guest are 2 O at 1.96 to 1.99 Å and 1 Y at 2.35 Å.", "r2SCAN_top_of_the_lowest_path_found_that_passes_through_A_as_relaxed_eV": 1.28}, "r2SCAN_as_relaxed_by_sites_in_the_supercell_eV": {"80": 0.9, "320": 0.9, "80, for the larger cell's form and saddle": 0.9}, "structures": {"about": "The cells are the host's r²SCAN ones. The atoms are those within 4.5 Å of the guest, in Å from it, as r²SCAN relaxed them. The saddle needn't lie beside the lowest form.", "space_group": "Ia-3 (206)", "conventional_cell_ang": [[10.609, 0.0, 0.0], [0.0, 10.609, 0.0], [0.0, 0.0, 10.609]], "supercell_ang": [[-10.609, 10.609, 10.609], [10.609, -10.609, 10.609], [10.609, 10.609, -10.609]], "lowest_form": ["Fe 0.00 0.00 0.00", "O -1.56 -1.25 -1.17", "O -1.25 1.17 1.57", "O 1.18 -1.57 1.25", "O -1.17 1.57 -1.26", "O 1.26 -1.18 -1.57", "O 1.57 1.26 1.18", "Y -2.72 0.33 0.01", "Y -0.32 0.01 -2.72", "Y 0.02 2.72 0.33", "Y -0.01 -2.72 -0.33", "Y 2.72 -0.33 -0.01", "Y 0.33 -0.01 2.72", "O -3.73 -1.29 1.16", "O -1.16 -3.73 1.29", "O -1.28 -1.16 3.73", "O 1.29 1.17 -3.73", "O 1.17 3.73 -1.29", "O 3.73 1.29 -1.17"], "highest_saddle": ["Fe 0.00 0.00 0.00", "O -0.18 -1.82 0.68", "O 0.02 0.82 -1.81", "Y 1.77 -1.09 -1.10", "O 2.35 0.51 0.61", "O -2.46 0.26 0.63", "Y -1.72 1.97 -0.77", "Y -1.34 -0.76 2.35", "Y 1.28 2.16 1.83", "O -0.07 3.11 0.25", "O 0.31 0.60 3.14", "O 0.29 -2.21 -2.34", "Y -1.29 -0.74 -3.04", "Y -0.96 -3.41 -0.76", "O 2.79 -2.39 0.36", "O -2.92 0.64 -2.24", "O 2.96 0.36 -2.26", "Y 1.33 -3.07 1.93", "O -2.58 -2.25 -1.80", "Y 1.37 1.58 -3.44", "Y -3.95 -0.76 -0.75", "Y 3.65 1.89 -0.77", "O -0.04 -2.26 3.56", "Y 3.99 -0.78 1.56", "O -2.95 3.18 0.74", "O -2.60 0.73 3.54"]}, "warnings_in_any_run_including_those_set_aside": {"cutoff_below_recommended": "The cutoff of 420 eV is below the recommended 500 eV.", "changed_orbitals": "An atom's p, d or f electrons moved to other orbitals or atoms between two SCF runs.", "changed_spin": "The magnetic moment of an atom or the cell changed by 0.1 Bohr magnetons between two SCF runs.", "neb_electronic_states": "The barrier may be based on energies from two different electronic states.", "neb_end_point": "The last end point is at least 0.506 eV higher than another geometry on the same side of the energy maximum, so the barrier from this end point is underestimated."}, "run_times": ["a first look at one charge, with several r²SCAN relaxations side by side, in our DFT code (81 atoms): 593 s on 16 vCPUs (AMD EPYC).", "a stretch of the search, which is many r²SCAN relaxations and elastic bands, in our DFT code, 4 runs (81 atoms): 4,660 to 6,786 s each on 16 vCPUs (AMD EPYC).", "r²SCAN single point, in our DFT code, 4 runs (81 atoms): 18 to 34 s each on 16 vCPUs (AMD EPYC).", "a stretch of the search, which is many r²SCAN relaxations and elastic bands, in our DFT code, 2 runs (321 atoms): 4,099 to 6,226 s each on 32 vCPUs (AMD EPYC).", "r²SCAN single point, at the higher cutoff and on the finer mesh, in our DFT code, 3 runs (321 atoms): 373 to 432 s each on 16 vCPUs (AMD EPYC).", "relaxations in r²SCAN and then in HSE06, in our DFT code, 2 runs (81 atoms): 198 to 252 s each on 16 vCPUs (AMD EPYC).", "elastic bands in r²SCAN and then in HSE06, with their ends' relaxations, in our DFT code (81 atoms): 1,972 s on 16 vCPUs (AMD EPYC).", "HSE06 single point, in our DFT code (81 atoms): 157 s on 16 vCPUs (AMD EPYC)."]}